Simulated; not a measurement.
{"formula": "ZnMo2O4", "space_group": "Fd-3m", "property": "magnetic ground state among collinear orders", "method": {"name": "r²SCAN+U (U = 2.7 eV on Mo)", "program": "dft", "known_error": "On oxides and halides with a U in our tests, it told rightly whether a magnet has a net moment or is an antiferromagnet in 158 of 184, missed measured ordered moments by 0.3 μB on average, and gave an order to 10 of 11 that really have none."}, "notes": ["The moments are spins alone, and a site's is that within a sphere whose radius is about 0.4 of its atom's shortest bond. That holds only a third to three quarters of a 4d or 5d ion's spin.", "The gap in r²SCAN+U may be too narrow, but a U on Mo or W can also open a gap in a crystal that is really a metal."], "caution": "Some of these results are doubtful; see the notes after them.", "values": {"magnetic_order": "antiferromagnetic", "kind_of_order_is_decided_in_this_method": true, "net_moment_μB_per_formula_unit": 0.0, "site_moments_μB": {"Mo": [1.74, -1.74]}, "list_of_orders": [{"order": "the ground state's order (spins opposed in 2/3 of the Mo–Mo pairs at 3.13 Å and 1/3 at 5.41 Å)", "energy_meV_per_magnetic_atom": -189}, {"order": "spins opposed in 2/3 of the Mo–Mo pairs at 3.13 Å and 2/3 at 5.41 Å", "energy_meV_per_magnetic_atom": -185}, {"order": "spins opposed in half of the Mo–Mo pairs at 3.13 Å and half at 5.41 Å", "energy_meV_per_magnetic_atom": -140}, {"order": "spins opposed in 1/3 of the Mo–Mo pairs at 3.13 Å and 2/3 at 5.41 Å", "energy_meV_per_magnetic_atom": -97}, {"order": "parallel spins", "energy_meV_per_magnetic_atom": 0}]}, "structure": {"origin_choice": 2, "cell": {"a": 8.763}, "sites": [["Zn", "8a", 0.125, 0.125, 0.125], ["Mo", "16d", 0.5, 0.5, 0.5], ["O", "32e", 0.2558, 0.2558, 0.2558]], "relaxed_in": "r²SCAN+U (U = 2.7 eV on Mo)", "starting_structure": "a calculated one from the Materials Project"}, "ground_state": {"method": "r²SCAN+U", "program": "dft", "energy_above_hull_meV_per_atom": 0}, "notes_on_the_results": {"notes": ["By their coarse meshes of k-points, the list's energies can be several meV off.", "The crystal's relaxation began in space group R-3m with 14 atoms in the primitive cell, and ended within 0.03 Å of the higher symmetry of space group Fd-3m.", "Spins are opposed in 2/3 of the Mo–Mo pairs at 3.10 Å.", "This is the lowest state found from six collinear starts. The list's distances and energies, per Mo, are from rougher runs with fewer k-points, on the structure relaxed from parallel spins. With the two compared states relaxed and with the full k-points, this state lies 226 meV per Mo below parallel spins. The list leaves out the state without moments, which lies at +1709.", "In its magnetic order, a distortion strains the crystal by up to 0.9% and shifts atoms by up to 0.04 Å, which is averaged out in the structure that is given.", "A U works against bonds between atoms of Mo or W, and favours moments in their place: in our tests with r²SCAN, it removed the pairs of MoO₂'s measured structure, and took the real La₂Mo₂O₇ from 9 to 67 meV per atom above the hull. Here such atoms have moments and lie near enough to bond, so those moments, the structure and any gap may be false, and the crystal may seem more stable than it is."]}}